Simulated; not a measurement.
{"film": "amorphous In–Ga oxide (In:Ga = 2:1)", "defect": "one H in an oxygen vacancy", "method": "Plane-wave PAW DFT in VASP 6.6.1, with the potentials In_d, Ga_d_GW, Zn, O and H, at 450 eV, in a periodic amorphous cell of about 72 metal atoms, made self-consistent at the one k-point (¼, ¼, ¼). Each run begins with a rough one in PBEsol, which in a charged cell gives a BRMIX warning, as it starts from neutral atoms. Every run is a single point at a structure that r²SCAN relaxed in our DFT code, in a cell that a learned potential had quenched. A defect's structure is a minimum from a search about one site. It needn't be the lowest there, nor its charge the stable one. The cell has one defect for about 100 O, and a uniform background cancels any charge. Its O are matched to the perfect film's by the least movement, which also names any vacant site, and a distance from the defect is from the nearest of that site and its H. r²SCAN and LAK are meta-GGAs, and HSE06 is a screened hybrid. A shift is a core electron's binding energy, as XPS sees it, less its element's mean in the perfect cell. An initial-state shift has no hole, and is that of the depth of r²SCAN's 1s level, for the metals too. A shift with the hole comes from the cost in total energy of taking an electron from one atom's O 1s, In 3d, Ga 2p or Zn 2p shell and out of the cell, while the valence electrons relax, without spin, and the atoms and the other core electrons are held. That cost less the 1s level's depth is set against its mean over eight O, or two atoms of that metal, drawn at random from the perfect cell, and the difference is added to the initial-state shift. A defect's cell is aligned with the perfect one on the levels of the half of the atoms that lie furthest from the defect. The atoms described are any hydroxyl's O, the nearest metal to any H on metal and, where electrons are trapped, the nearby metal or pair of metals whose spheres gain most s electrons in r²SCAN. Beside an H, those must also match the metals that hold the electrons in our DFT code. If that leaves no O or no metal, the most changed one is added, which is that within 4 Å whose 1s level the defect moves most, up or down. In, Ga and Zn count as bonded to O within 2.65, 2.35 and 2.5 Å, and to H within 2.45, 2.2 and 2.25, and H to O within 1.3.", "film's_making": "The film is modelled by 8 cubic, periodic and stoichiometric cells of 180 atoms, with no surface and no hydrogen of their own. A learned potential cooled each from a melt, at 10 K/ps from 1,900 to 700 K, at no pressure. r²SCAN relaxed the cells to zero pressure, though a cube keeps a shear stress of about 1 GPa, and aged them: it put a vacancy (neutral, and +2) or a proton at each O, or a hydride beside each metal atom, relaxed, undid that and relaxed again, and kept any form that was over 0.04 eV lower with no O–O or metal–metal bond. A wider search can still find lower ones. A sputtered or ALD film isn't made so, and its structure may differ.", "known_errors": "An initial-state shift can have the wrong sign beside a defect: in our first 450 or so defects, r²SCAN's hole added 0.4 to 1.0 eV at a hydroxyl, and took 0.3 to 1.0 eV from a metal with trapped electrons, 0.2 ± 0.1 from a hydride's metal and 0.1 ± 0.2 from an O beside a vacancy. Beside a charged defect that was alone, with no free carriers, the shifts would be roughly 0.2 eV higher for each positive charge and lower for each negative one, which can be 100% of them, and that isn't added. The few drawn atoms leave the zero of the shifts with a hole unsure by about 0.04 eV, or 8% of a shift of 0.5 eV. In five defects' cells, a cutoff of 600 eV or four k-points moved r²SCAN's shifts by at most 0.01 eV, or 2% of their mean size. Between gases, such shifts were within about 5% of those of PySCF with all electrons, though each metal had only two or three gases. No larger cell was tried, and no second code has repeated a film.", "lab_check": "Against hydroxyls' measured O 1s shifts in eight crystalline hydroxides and oxyhydroxides, r²SCAN's were 14% (0.16 eV) off on average, mostly too small, which passes our bar of 25%. LAK's and HSE06's were 12% off. In amorphous InGaZnO₄, ZnGa₂O₄ and ZnAl₂O₄, seven separations of O 1s from a metal's line, less the same in that metal's own oxide, were 92% (0.23 eV) off in r²SCAN, which misses that bar, though the sources themselves scatter by 0.1 to 0.3 eV. The shifts of metal–metal bonds in GaSe and InSe had the right sign and were 33% too small, but are too few for a test. No shift at a vacancy or a hydride was checked.", "series": "XPS shifts: single H atoms in oxygen vacancies in amorphous In–Ga oxide (In:Ga = 2:1)", "cell": {"name": "cell 4, site 85", "atoms_with_no_defect": "In48 Ga24 O108", "side_Å": 13.19, "film's_density_g/cm³": 6.44}, "charge": "−1", "hydrogen_is": "H on metal", "metals_about_the_vacant_site_in_the_perfect_film": "In2Ga2", "atoms_within_4_Å_of_the_defect_or_described_below,_by_their_numbers_in_this_cell,_xyz_in_Å": "the vacant site: 0.06 -0.24 -0.62; H 179: 0.00 0.00 0.00; In 19: -1.39 1.01 -0.54; In 47: 1.29 -1.36 0.75; Ga 50: -0.92 -1.85 -1.51; Ga 60: 1.34 -1.16 -2.29; O 178: 2.47 -0.56 -0.82; O 89: -1.98 -0.33 -2.13; O 116: -0.35 -1.98 1.78; O 104: 1.82 0.46 1.92; O 87: -0.41 2.63 0.82; O 111: 0.50 -3.11 -0.57; O 123: -0.12 2.42 -1.85; O 98: -2.86 0.02 0.69; O 152: 1.35 0.14 -3.56; Ga 62: 0.93 3.07 -0.47; O 161: -2.29 -2.51 -0.35; In 44: 0.37 1.91 2.69; O 164: -1.34 0.68 3.17; O 162: 2.66 2.43 -0.50; In 8: 3.51 0.92 0.57; O 171: -2.92 2.40 -0.84; O 150: -1.24 -3.21 -2.76; In 42: -0.51 -1.23 3.66", "about_this_form": ["A wider search in r²SCAN has since found a lower form at this site and charge.", "In r²SCAN this form's highest filled level lies over the conduction edge or within 0.3 eV of it, so in a larger cell the band may take its electrons.", "Its H is bonded as at charge +1, and metals nearby trap the two further electrons. Except in Ga-rich films with no In, such forms nearly always lie over their site's form at +1 in HSE06, even with the Fermi level at the conduction edge.", "The film doesn't go back once this defect is undone, so its changes include a lasting rearrangement."], "atoms": [{"line": "O 1s of atom 123", "is": "the most changed O within 4 Å", "neighbours_(and_how_many_O_each_metal_has)": "Ga at 1.85 Å (4 O), In at 2.10 Å (5 O), In at 2.30 Å (5 O)", "from_the_defect_Å": 2.93, "in_the_perfect_film": "Ga at 1.95 Å (5 O), Ga at 2.09 Å (5 O), In at 2.17 Å (5 O), In at 2.37 Å (6 O)", "moved_from_there_Å": 0.28, "initial-state_shift_in_r²SCAN_eV": -0.58, "of_which_the_change_from_the_perfect_film_eV": -0.51, "shift_with_the_hole_eV": {"r²SCAN": -0.58, "LAK": -0.57, "HSE06": -0.61}}, {"line": "In 3d of atom 19", "is": "the nearest metal to an H on metal", "neighbours": "O at 2.09, 2.16, 2.16, 2.30 and 2.33 Å; H at 1.80 Å; nearest metal Ga at 3.06 Å", "from_the_defect_Å": 1.8, "in_the_perfect_film": "O at 2.06, 2.10, 2.12, 2.16, 2.23 and 2.37 Å; nearest metal Ga at 2.99 Å", "moved_from_there_Å": 0.21, "initial-state_shift_in_r²SCAN_eV": -0.24, "of_which_the_change_from_the_perfect_film_eV": 0.2, "shift_with_the_hole_eV": {"r²SCAN": -0.48, "LAK": -0.48, "HSE06": -0.51}}, {"line": "Ga 2p of atom 60", "is": "a metal with a share of the trapped electrons", "neighbours": "O at 1.82, 1.95 and 2.02 Å; nearest metal Ga at 2.49 Å", "from_the_defect_Å": 2.31, "in_the_perfect_film": "O at 1.84, 1.93, 1.95, 1.96 and 2.05 Å; nearest metal Ga at 2.95 Å", "moved_from_there_Å": 2.04, "s_electrons_gained_in_r²SCAN": 0.19, "initial-state_shift_in_r²SCAN_eV": 0.02, "of_which_the_change_from_the_perfect_film_eV": -0.16, "shift_with_the_hole_eV": {"r²SCAN": -0.49, "LAK": -0.57, "HSE06": -0.57}}, {"line": "Ga 2p of atom 50", "is": "a metal with a share of the trapped electrons", "neighbours": "O at 1.88, 1.91, 1.95 and 2.11 Å; nearest metal Ga at 2.49 Å", "from_the_defect_Å": 2.09, "in_the_perfect_film": "O at 1.85, 1.88, 1.92, 1.98 and 2.06 Å; nearest metal In at 2.99 Å", "moved_from_there_Å": 0.19, "s_electrons_gained_in_r²SCAN": 0.07, "initial-state_shift_in_r²SCAN_eV": -0.06, "of_which_the_change_from_the_perfect_film_eV": 0.15, "shift_with_the_hole_eV": {"r²SCAN": -0.51, "LAK": -0.59, "HSE06": -0.6}}], "other_atoms_within_4_Å": {"columns": "the atom (and its neighbours), its distance from the defect in Å, its initial-state shift in r²SCAN, and the change in that from the perfect film, in eV", "rows": ["In 47 (5 O and 1 H, was 6 O) 2.03 0.28 0.44", "O 178 (In3Ga) 2.45 0.32 0.15", "O 89 (In2Ga) 2.53 -0.20 0.27", "O 116 (In3) 2.69 -0.48 0.18", "O 104 (In3Ga) 2.69 0.33 0.20", "O 87 (In3Ga) 2.79 0.47 -0.04", "O 111 (In3Ga) 2.90 0.14 0.07", "O 98 (In2Ga) 2.94 -0.81 -0.14", "O 152 (InGa2) 3.24 0.07 -0.04", "Ga 62 (4 O, was 5 O) 3.24 0.00 -0.48", "O 161 (InGa2) 3.28 -0.14 -0.10", "In 44 (6 O) 3.32 -0.38 -0.17", "O 164 (In4) 3.51 -0.38 0.00", "O 162 (In2Ga, was In2Ga2) 3.64 0.15 -0.46", "In 8 (5 O, was 6 O) 3.67 0.44 -0.11", "O 171 (In2Ga) 3.87 -0.24 -0.12", "O 150 (In2Ga) 3.89 -0.15 0.10", "In 42 (5 O) 3.90 -0.37 0.07"]}, "initial-state_shifts_in_r²SCAN_of_the_cell's_107_O": {"mean_change_from_the_perfect_film_of_the_14_within_4_Å_eV": -0.03, "greatest_eV": {"here": 0.61, "at_the_same_sites_in_the_perfect_film": 0.6}, "number_over_+0.8_eV": {"here": 0, "at_the_same_sites_in_the_perfect_film": 0}}, "rough_addition_to_the_shifts_beside_the_defect_if_it_were_alone,_with_no_background_or_free_carriers,_as_a_point_charge_in_the_film's_calculated_static_permittivity_eV": -0.17, "mean_seconds_for_one_hole_on_16_vCPUs,_with_the_last_two_starting_from_r²SCAN's_orbitals": {"the start in PBEsol": 269, "r²SCAN": 448, "LAK": 715, "HSE06": 2727}, "run_times": ["r²SCAN ground state, with core levels and field gradients, in VASP, 2 runs (180 atoms): 662 to 1,107 s each on 16 vCPUs (AMD EPYC, Intel Xeon).", "single points with a core hole in r²SCAN, then LAK, then HSE06, in VASP, 4 runs (180 atoms): 3,684 to 4,771 s each on 16 vCPUs (AMD EPYC, Intel Xeon).", "LAK ground state, with core levels and field gradients, in VASP (180 atoms): 1,252 s on 16 vCPUs (AMD EPYC).", "HSE06 ground state, with core levels and field gradients, in VASP (180 atoms): 2,768 s on 16 vCPUs (AMD EPYC)."]}